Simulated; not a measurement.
{"formula": "HfMn6GaGe5", "space_group": "P6mm", "property": "Bader charges", "method": {"name": "r²SCAN, with Bader's analysis of the density", "program": "our DFT code", "known_error": "In our tests on over 100 crystals, our DFT code's and VASP's mean charges of an element differed by 0.01 e in the median, and by about 0.3 e at most, in perchlorates, where our DFT code's match a calculation with all the electrons."}, "notes": ["Sites are numbered by element in the order of the structure's list, and are given only where an element's atoms differ by 0.05 e or more.", "A Bader charge is not an oxidation state: in a salt it's usually smaller, and in an alloy it also counts how the atoms share the space.", "Our own script averages the atoms' charges, and gives any maximum of the density on a bond between two like atoms of a non-metal or metalloid to those atoms.", "Electrons between the atoms, as in an electride, count as an atom's unless the density has a maximum there.", "The values leave out spin–orbit coupling.", "The remaining notes are on the crystal's structure and ground state.", "r²SCAN can give a metal moments that are too large, or that the real one lacks, and can choose the wrong order."], "structure": {"cell": {"a": 5.118, "c": 8.096}, "sites": [["Hf", "1a", 0, 0, 0], ["Mn", "3c", 0.5, 0, 0.2409], ["Mn", "3c", 0.5, 0, 0.7448], ["Ga", "1a", 0, 0, 0.3407], ["Ge", "1a", 0, 0, 0.6602], ["Ge", "2b", "1/3", "2/3", 0.4907], ["Ge", "2b", "1/3", "2/3", 0.9936]], "relaxed_in": "r²SCAN", "starting_structure": "a calculated one, made by putting other elements into a structure from the Materials Project or the Crystallography Open Database and relaxing it with the learned potential PET-OMat"}, "values": {"mean_charges_e": {"Hf": 1.61, "Mn": 0.24, "Ga": -0.14, "Ge": -0.58}, "charges_of_unlike_sites_e": {"Mn1": 0.19, "Mn2": 0.28, "Ge1": -0.61, "Ge2": -0.28, "Ge3": -0.86}, "mean_basin_volumes_Å3": {"Hf": 14.1, "Mn": 11.5, "Ga": 15.5, "Ge": 16.9}}, "ground_state": {"method": "r²SCAN", "program": "our DFT code", "energy_above_hull_meV_per_atom": 30, "magnetic_order": "antiferromagnetic"}, "run_times": {"this_property": ["Our DFT code, r²SCAN single point with Bader charges (26 atoms, 300 k-points, spin-polarised): 60 s on 16 vCPUs (AMD EPYC)."]}}